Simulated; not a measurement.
{"formula": "TeSeO4", "space_group": "Pmmn", "property": "band gap", "method": {"name": "HSE06, without phonons or spin–orbit coupling, but for the values that name the coupling", "program": "dft", "known_error": "In our tests on 150 semiconductors to which it gave 1 to 4 eV, HSE06 missed the measured gap by 0.3 eV on average, and was up to about 1 eV too narrow in ionic ones."}, "notes": ["HSE06's band edges were sought on its k-mesh, at points where the ground state's bands lie at or near their edges, and where its own levels pointed to a narrower gap. So a place that symmetry doesn't fix is usually taken from those bands, and is only rough.", "The change that spin–orbit coupling makes to the gap is from HSE06 made self-consistent with it.", "Coordinates of k are in the reciprocal axes of the conventional cell."], "values": {"band_gap_eV": 3.85, "gap_type": "indirect", "valence_top_at": "near k = (0, 0.4, 0.5)", "conduction_bottom_at": "near k = (0.25, 0, 0)", "least_direct_gap_eV": 4.13, "least_direct_gap_at": "near k = (0, 0.43, 0.5)", "band_gap_with_spin_orbit_eV": 3.81, "least_direct_gap_with_spin_orbit_eV": 4.09}, "structure": {"origin_choice": 2, "cell": {"a": 6.686, "b": 6.771, "c": 4.1}, "sites": [["Te", "2a", 0.25, 0.25, 0.2202], ["Se", "2b", 0.25, 0.75, 0.469], ["O", "4e", 0.25, 0.5642, 0.1889], ["O", "4f", 0.0524, 0.25, 0.5445]], "relaxed_in": "r²SCAN+rVV10", "starting_structure": "a calculated one from the Alexandria database"}, "ground_state": {"method": "r²SCAN+rVV10", "program": "dft", "energy_above_hull_meV_per_atom": 94, "band_gap_eV": 2.98, "band_gap_with_spin_orbit_eV": 2.95, "magnetic_order": "none"}, "notes_on_the_results": {"notes": ["The remaining notes are on the crystal's structure and ground state.", "The crystal lies 94 meV per atom above another structure of this formula, one from the Materials Project in space group Cc, whose strongest bonds, judged by their lengths, form a three-dimensional network."]}, "run_times": {"this_property": ["HSE06 single point with band energies, 2 runs (12 atoms): 13 s (36 k-points, bands at 3 k-points) and 19 s (54 k-points, bands at 10 k-points) on 16 vCPUs (AMD EPYC).", "HSE06+SOC single point with band energies (12 atoms, 36 k-points, bands at 3 k-points): 2.4 min on 16 vCPUs (AMD EPYC).", "Together these used 47 vCPU-minutes."]}}